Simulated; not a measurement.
{"material": "amorphous SiO₂/largely crystalline HfO₂ with an oxide layer of 75% Sm and 25% Al", "family": "dipole layers between amorphous silica and largely crystalline hafnia", "design": {"dopant": "Sm", "codopant": "Al", "share": 25}, "added_cations_1e14_per_cm2": {"Al": 1.81, "Sm": 5.44}, "method": "Learned potentials made this structure. NEP89 quenched the two films, and PET-MAD relaxed them, and then, with every mass set to 25 u, melted the middle of the stack at 5000 K, held it at 3200 K for 4.5 ps, cooled it to 1400 K in 9 ps and then to 100 K, and relaxed it. r²SCAN in our DFT code at 500 eV (PAW, Γ point, dipole correction) then relaxed it for up to 12 steps, towards 0.12 eV/Å. Atoms tagged 0 stayed where the potentials put them, and those tagged 2 moved as one body. The undoped stacks' and crystalline oxides' values were calculated beforehand in our DFT code, with the same PAW files. A threshold shift is the vacuum step of a blank, which is the same stack with a layer of HfO₂, less this stack's. The learned potential is poor for open 4f shells, so it melted Y in place of Sm, and only the DFT relaxation tells the two apart. There Sm is trivalent, with its 4f electrons held in the core, so their levels are left out of the gap.", "check_against_measurements": "This method missed its check: for six elements, differences between mean shifts were 0.32 V off, where 0.25 was allowed and predicting no change gives 0.44. That supports a large change's direction, and not its size. The other quantities are unchecked. Measured with Al alone, in other stacks: +40 mV for each 10¹⁴/cm² (Suarez-Segovia et al., IEEE Electron Device Letters), and +0.12 V for 0.56 nm of its oxide (Zheng et al., IEEE Transactions on Electron Devices, 2022). No measured shift was compared for Sm.", "limits": "There is no silicon channel, gate metal or fixed charge, and the layer was put at the interface by hand. The potentials have no explicit long-range electrostatics. PET-MAD's energies favour large dipoles more than r²SCAN's do, so it probably exaggerates differences between layers. The slab's free faces can set its gap. The melt's height is fixed by an assumed volume for each oxide, which the added thickness mostly repeats.", "note": "This is one small glass. Its step scatters from glass to glass by 0.6 to 1.2 V, depending on the layer, so only the mean of many is a prediction. A state's shares are as our DFT code divides it among the atoms, and another division would give other shares.", "caution": "Some of these results are doubtful; see the notes after them.", "zero_of_the_shifts": "The blank only adds HfO₂ to HfO₂, which should shift nothing, yet its vacuum step lies 0.26 ± 0.05 V from that of the stack with no layer, for an unknown cause. So the zero of these shifts is unsure by about that much, and those from the blank were mostly more negative than the measured ones.", "threshold_shift_of_all_cells_V": {"mean": -0.41, "standard_error": 0.08, "cells": 128, "mean_from_the_stack_with_no_layer": -0.145}, "r2SCAN": {"vacuum_step_hafnia_less_silica_eV": -2.467, "slab_gap_eV": 3.276, "highest_filled_state_shares": {"Si": 0.03, "O": 0.95, "Hf": 0.0, "Sm": 0.02, "Al": 0.0}, "lowest_empty_state_shares": {"Si": 0.0, "O": 0.39, "Hf": 0.6, "Sm": 0.0, "Al": 0.0}, "threshold_shift_V": 0.554, "largest_force_left_eV_per_angstrom": 0.105, "dopants": {"Al": {"effective_coordination_number": 4.45, "oxygen_bond_angstrom": 1.777, "share_of_its_oxygens_on_Si": 0.62, "share_of_its_oxygens_on_Hf": 0.5}, "Sm": {"effective_coordination_number": 5.85, "oxygen_bond_angstrom": 2.328, "share_of_its_oxygens_on_Si": 0.35, "share_of_its_oxygens_on_Hf": 0.74}}, "Si_O_Si_bridges": 40, "oxygens_on_one_Si": 16, "O_O_bonds": 0}, "structure_from_the_learned_potentials": {"cell_angstrom": [10.5, 10.5, 29.0], "elements": "Si Si O O O O Si Si O Si Si Si O O Si O O O O O Si Si Si O Si Si O O Si Si O Si O O O O O Si Si O O O O O O O O O O O Si O Si O O O Si O O O Si O O O O O O O O Si Si O O O O O O O O Hf Hf O Hf Hf O O Hf O O Hf Hf O O O Hf O O O O O O O Hf O O Hf Hf Hf Hf O O Hf Hf O O O Hf Hf O O O O O O Hf O O Hf Hf O O O O Hf O O Hf O O O Hf O Hf O O Sm O Al Sm O Sm O O O O Sm Sm O O O Sm O O Al", "tags": "01010001011101111101010101100000111011110001101110110101101000011001101012222211222222211221121212121111111222211221222111212212121221111122111111111111111111111111", "positions_angstrom": [[0.085, 1.847, 6.224], [1.104, 8.216, 9.275], [5.733, 1.923, 8.886], [1.424, 2.469, 11.44], [9.48, 2.924, 5.592], [9.494, 8.159, 6.164], [8.336, 3.964, 6.219], [1.674, 6.084, 15.062], [6.788, 7.422, 5.934], [3.04, 2.293, 11.282], [6.862, 1.666, 9.986], [2.614, 9.81, 11.623], [6.843, 3.628, 5.645], [3.096, 6.482, 11.349], [4.342, 7.5, 11.189], [3.22, 0.7, 11.079], [5.603, 6.809, 11.896], [3.406, 4.255, 18.292], [8.656, 5.58, 6.115], [8.571, 9.269, 16.14], [0.212, 9.227, 6.515], [0.239, 3.571, 11.337], [4.4, 2.756, 8.491], [9.663, 3.569, 12.57], [8.275, 7.118, 6.596], [8.8, 7.544, 9.686], [0.675, 7.164, 12.507], [4.267, 8.167, 5.152], [3.259, 9.254, 5.903], [3.869, 7.798, 8.271], [1.657, 8.867, 5.791], [5.261, 3.991, 5.906], [0.419, 7.89, 17.661], [8.076, 6.723, 10.92], [2.283, 5.512, 13.69], [4.216, 2.88, 5.281], [3.912, 8.87, 11.91], [7.899, 9.949, 11.221], [7.125, 7.278, 12.153], [3.615, 3.051, 9.925], [1.594, 2.156, 5.675], [10.28, 0.24, 6.028], [2.362, 7.375, 8.699], [4.717, 7.824, 9.64], [8.022, 0.726, 14.745], [8.092, 7.309, 8.216], [8.331, 1.6, 9.261], [1.651, 9.126, 10.49], [6.808, 2.713, 11.193], [3.715, 9.208, 7.473], [4.252, 2.597, 14.265], [7.526, 6.738, 13.623], [5.203, 6.975, 5.831], [7.743, 3.628, 14.688], [8.313, 3.641, 7.8], [1.778, 9.885, 12.994], [9.232, 10.129, 14.909], [0.012, 2.103, 7.825], [10.39, 7.185, 9.619], [4.516, 6.73, 7.271], [3.172, 1.799, 5.952], [5.078, 5.465, 5.206], [3.427, 1.845, 7.563], [1.054, 4.952, 11.35], [9.967, 3.542, 9.923], [3.462, 0.288, 5.395], [4.916, 3.97, 7.518], [7.196, 8.879, 12.236], [6.618, 0.146, 10.505], [9.313, 2.744, 8.693], [1.804, 6.06, 12.196], [0.502, 9.185, 8.133], [5.494, 1.506, 14.472], [4.375, 4.284, 22.035], [1.898, 2.529, 23.793], [4.707, 6.034, 23.846], [9.957, 2.526, 23.847], [1.899, 6.031, 23.793], [5.836, 2.749, 19.865], [6.485, 4.341, 16.037], [3.264, 9.531, 22.32], [7.147, 9.532, 23.791], [5.852, 7.78, 23.421], [0.601, 4.276, 23.422], [4.375, 0.782, 22.036], [1.847, 7.781, 21.834], [0.6, 7.777, 23.421], [2.964, 1.048, 18.003], [5.512, 6.086, 16.682], [0.603, 0.777, 23.422], [8.515, 9.53, 22.319], [8.064, 7.611, 18.071], [0.233, 5.461, 15.438], [9.627, 0.778, 22.035], [4.34, 2.478, 18.588], [7.098, 7.777, 21.834], [7.965, 0.89, 17.917], [1.898, 9.529, 23.793], [7.887, 9.526, 20.047], [7.149, 6.032, 23.794], [8.338, 2.503, 20.168], [3.066, 9.663, 20.036], [7.155, 4.304, 19.748], [2.606, 6.256, 16.39], [8.012, 4.141, 17.94], [1.508, 7.748, 19.753], [1.649, 4.313, 19.619], [3.264, 6.033, 22.32], [5.85, 0.78, 23.422], [4.706, 9.53, 23.846], [7.145, 2.529, 23.791], [1.804, 0.818, 16.198], [6.968, 7.554, 19.709], [9.958, 6.028, 23.844], [1.847, 4.28, 21.836], [8.713, 9.1, 10.095], [8.514, 2.527, 22.321], [8.515, 6.028, 22.319], [4.704, 2.533, 23.848], [5.314, 0.518, 18.853], [3.072, 2.452, 20.194], [5.775, 5.718, 19.431], [9.625, 4.276, 22.036], [2.978, 2.04, 15.187], [3.265, 2.532, 22.319], [7.097, 0.779, 21.835], [5.568, 9.67, 16.484], [5.85, 4.281, 23.423], [7.021, 0.934, 19.742], [7.095, 4.282, 21.837], [8.24, 5.994, 20.226], [1.847, 0.782, 21.835], [9.626, 7.779, 22.032], [4.171, 6.173, 18.223], [0.462, 0.779, 17.879], [0.581, 2.519, 19.939], [4.107, 9.593, 18.11], [4.889, 3.977, 14.852], [4.376, 7.782, 22.033], [9.957, 9.528, 23.846], [1.611, 0.767, 19.72], [3.012, 6.093, 20.122], [6.508, 0.86, 16.098], [2.894, 7.835, 18.202], [0.444, 9.516, 19.877], [9.388, 9.484, 18.206], [1.38, 7.751, 14.945], [1.899, 7.964, 16.666], [9.624, 2.529, 18.296], [0.487, 6.05, 19.666], [7.845, 2.191, 12.937], [8.762, 0.528, 12.006], [9.599, 9.05, 13.809], [0.089, 0.443, 15.308], [0.499, 4.141, 17.937], [7.0, 7.671, 15.944], [9.7, 5.899, 17.578], [5.292, 8.089, 18.756], [2.676, 9.563, 16.452], [3.779, 2.714, 12.692], [9.071, 5.25, 14.013], [8.095, 5.851, 15.973], [5.808, 2.596, 17.025], [0.723, 8.603, 13.474]]}, "structure_after_r2SCAN": {"cell_angstrom": [10.5, 10.5, 29.0], "elements": "Si Si O O O O Si Si O Si Si Si O O Si O O O O O Si Si Si O Si Si O O Si Si O Si O O O O O Si Si O O O O O O O O O O O Si O Si O O O Si O O O Si O O O O O O O O Si Si O O O O O O O O Hf Hf O Hf Hf O O Hf O O Hf Hf O O O Hf O O O O O O O Hf O O Hf Hf Hf Hf O O Hf Hf O O O Hf Hf O O O O O O Hf O O Hf Hf O O O O Hf O O Hf O O O Hf O Hf O O Sm O Al Sm O Sm O O O O Sm Sm O O O Sm O O Al", "tags": "01010001011101111101010101100000111011110001101110110101101000011001101012222211222222211221121212121111111222211221222111212212121221111122111111111111111111111111", "positions_angstrom": [[0.085, 1.847, 6.224], [1.135, 8.253, 9.275], [5.733, 1.923, 8.886], [1.54, 2.438, 11.441], [9.48, 2.924, 5.592], [9.494, 8.159, 6.164], [8.336, 3.964, 6.219], [1.96, 6.13, 15.008], [6.788, 7.422, 5.934], [3.157, 2.307, 11.268], [6.88, 1.767, 9.974], [2.731, 9.843, 11.578], [6.843, 3.628, 5.645], [3.172, 6.474, 11.239], [4.408, 7.504, 11.133], [3.376, 0.72, 11.061], [5.665, 6.811, 11.833], [3.73, 4.376, 18.254], [8.656, 5.58, 6.115], [8.871, 9.308, 16.064], [0.212, 9.227, 6.515], [0.346, 3.52, 11.297], [4.4, 2.756, 8.491], [9.787, 3.508, 12.527], [8.275, 7.118, 6.596], [8.811, 7.599, 9.659], [0.808, 7.114, 12.538], [4.267, 8.167, 5.152], [3.259, 9.254, 5.903], [3.869, 7.798, 8.271], [1.657, 8.867, 5.791], [5.261, 3.991, 5.906], [0.788, 8.009, 17.627], [8.148, 6.751, 10.911], [2.541, 5.54, 13.627], [4.216, 2.88, 5.281], [3.988, 8.854, 11.892], [7.947, 10.004, 11.245], [7.174, 7.294, 12.112], [3.652, 3.1, 9.918], [1.594, 2.156, 5.675], [10.28, 0.24, 6.028], [2.362, 7.375, 8.699], [4.767, 7.872, 9.602], [8.312, 0.786, 14.725], [8.092, 7.309, 8.216], [8.342, 1.591, 9.259], [1.734, 9.174, 10.466], [6.885, 2.942, 11.054], [3.715, 9.208, 7.473], [4.515, 2.694, 14.179], [7.571, 6.724, 13.568], [5.203, 6.975, 5.831], [8.071, 3.658, 14.71], [8.313, 3.641, 7.8], [1.916, 9.924, 12.958], [9.503, 10.169, 14.828], [0.012, 2.103, 7.825], [10.406, 7.264, 9.68], [4.516, 6.73, 7.271], [3.172, 1.799, 5.952], [5.078, 5.465, 5.206], [3.427, 1.845, 7.563], [1.14, 4.919, 11.373], [10.044, 3.521, 9.904], [3.462, 0.288, 5.395], [4.916, 3.97, 7.518], [7.262, 8.895, 12.248], [6.644, 0.326, 10.714], [9.313, 2.744, 8.693], [1.946, 6.029, 12.157], [0.502, 9.185, 8.133], [5.768, 1.6, 14.351], [4.708, 4.404, 21.965], [2.231, 2.649, 23.722], [5.04, 6.154, 23.776], [10.29, 2.646, 23.777], [2.232, 6.151, 23.723], [6.146, 2.885, 19.761], [6.788, 4.448, 15.954], [3.597, 9.65, 22.249], [7.48, 9.652, 23.721], [6.185, 7.9, 23.351], [0.934, 4.396, 23.352], [4.708, 0.902, 21.966], [2.18, 7.901, 21.764], [0.933, 7.897, 23.351], [3.286, 1.136, 17.906], [5.792, 6.163, 16.631], [0.936, 0.897, 23.352], [8.848, 9.65, 22.249], [8.332, 7.715, 18.009], [0.529, 5.496, 15.38], [9.96, 0.898, 21.964], [4.637, 2.583, 18.505], [7.43, 7.897, 21.764], [8.185, 1.012, 17.824], [2.231, 9.649, 23.722], [8.184, 9.656, 20.0], [7.482, 6.152, 23.724], [8.651, 2.627, 20.094], [3.389, 9.756, 19.977], [7.459, 4.434, 19.681], [2.914, 6.335, 16.312], [8.232, 4.268, 17.836], [1.856, 7.878, 19.682], [1.986, 4.436, 19.56], [3.597, 6.153, 22.25], [6.183, 0.9, 23.352], [5.039, 9.65, 23.776], [7.478, 2.649, 23.721], [2.114, 0.87, 16.102], [7.272, 7.668, 19.639], [10.291, 6.148, 23.774], [2.18, 4.4, 21.766], [8.619, 9.156, 10.029], [8.847, 2.647, 22.25], [8.848, 6.148, 22.249], [5.037, 2.653, 23.778], [5.577, 0.629, 18.869], [3.399, 2.553, 20.13], [6.091, 5.852, 19.396], [9.958, 4.396, 21.966], [3.278, 2.145, 15.145], [3.598, 2.652, 22.249], [7.43, 0.899, 21.765], [5.84, 9.854, 16.437], [6.182, 4.401, 23.353], [7.305, 1.066, 19.678], [7.428, 4.401, 21.766], [8.575, 6.105, 20.149], [2.18, 0.902, 21.764], [9.959, 7.899, 21.962], [4.496, 6.288, 18.177], [0.817, 0.873, 17.789], [0.908, 2.625, 19.865], [4.428, 9.704, 18.029], [5.207, 4.067, 14.709], [4.709, 7.902, 21.963], [10.29, 9.647, 23.776], [1.946, 0.879, 19.649], [3.358, 6.229, 20.07], [6.8, 1.007, 16.032], [3.234, 7.944, 18.116], [0.79, 9.646, 19.857], [9.688, 9.606, 18.145], [1.644, 7.797, 14.89], [2.233, 8.044, 16.584], [9.935, 2.654, 18.155], [0.843, 6.173, 19.655], [7.847, 2.244, 12.869], [8.901, 0.511, 12.015], [9.786, 9.039, 13.742], [0.392, 0.422, 15.233], [0.876, 4.287, 17.882], [7.194, 7.796, 15.72], [9.98, 6.048, 17.497], [5.612, 8.214, 18.681], [3.002, 9.636, 16.341], [3.946, 2.767, 12.639], [9.379, 5.368, 13.826], [8.376, 5.96, 15.849], [6.05, 2.709, 16.928], [0.918, 8.604, 13.435]]}, "notes_on_the_results": {"known_limit": "Where our DFT code holds a lanthanide's 4f shell in the core, it uses pslibrary's PAW files with an added f projector. That projector was set by agreement with VASP, so a repeat in VASP isn't wholly independent. "}, "run_times": ["melt and quench of 2 cells with the learned potential PET-MAD, 64 runs (164 atoms): 2,030 to 4,439 s each on 4 vCPUs (AMD EPYC, Intel Xeon).", "r²SCAN relaxation in our DFT code, 128 runs (164 atoms): 111 to 1,265 s each on 16 vCPUs (AMD EPYC, Intel Xeon).", "HSE06 single point in our DFT code, 4 runs (164 atoms): 467 to 897 s each on 16 vCPUs (AMD EPYC, Intel Xeon)."]}